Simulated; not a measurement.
{"formula": "Mg3FeSi2O8", "space_group": "Pmc2_1", "property": "shifts of the vibrations at Γ with pressure", "method": {"name": "harmonic modes at Γ, from force constants by displacements in r²SCAN+U, in cells with 2% less and more volume, with the shape and atoms relaxed, in the same magnetic order", "program": "The DFT code, with our own scripts for the modes and their slopes", "known_error": "We haven't tested a magnet's slopes against measurement, but in 14 insulators without moments, half of 62 measured slopes, all under 10 cm⁻¹ per GPa, were met within 0.4."}, "notes": ["A Grüneisen parameter is −d ln ν/d ln V, and a slope is that times the frequency over the bulk modulus, both at zero pressure and 0 K.", "In our tests, two codes' Grüneisen parameters differed by up to 0.15 for lines above 170 cm⁻¹, and mostly by up to 0.4 for those from 90 to 150, and none under 90 was compared. For a line near 90 cm⁻¹ that pressure softens fast, they were −5.9 and −4.4.", "Polar modes are taken at their transverse frequencies.", "The remaining notes are on the crystal's structure and ground state.", "In our tests on oxides, the gap in r²SCAN with a U missed measured ones by 0.5 eV on average, and was about as often too wide as too narrow.", "r²SCAN+U can choose the wrong magnetic order, or give one to a crystal that really has none."], "values": {"highest_mode_slope_cm-1_per_GPa": 5.2, "highest_mode_gruneisen_parameter": 0.7, "least_gruneisen_parameter_of_modes_from_50_cm-1": 0.11, "modes": [{"frequency_cm-1": 85, "symmetry": "A2", "allowed_in": "Raman", "gruneisen_parameter": 3.8, "slope_cm-1_per_GPa": 2.4, "kinetic_energy_and_motion": "O 42%, Mg 28%, Si 20%; shifts SiO₄ groups"}, {"frequency_cm-1": 135, "symmetry": "A1", "allowed_in": "Raman and infrared", "gruneisen_parameter": 1.9, "slope_cm-1_per_GPa": 1.9, "kinetic_energy_and_motion": "O 44%, Mg 29%, Si 22%; shifts SiO₄ groups"}, {"frequency_cm-1": 144, "symmetry": "A2", "allowed_in": "Raman", "gruneisen_parameter": 0.9, "slope_cm-1_per_GPa": 1.0, "kinetic_energy_and_motion": "Fe 51%, O 27%"}, {"frequency_cm-1": 151, "symmetry": "A1", "allowed_in": "Raman and infrared", "gruneisen_parameter": 1.5, "slope_cm-1_per_GPa": 1.8, "kinetic_energy_and_motion": "Fe 67%, O 18%"}, {"frequency_cm-1": 165, "symmetry": "B1", "allowed_in": "Raman and infrared", "gruneisen_parameter": 2.5, "slope_cm-1_per_GPa": 3.1, "kinetic_energy_and_motion": "O 42%, Fe 32%"}, {"frequency_cm-1": 180, "symmetry": "B2", "allowed_in": "Raman and infrared", "gruneisen_parameter": 1.55, "slope_cm-1_per_GPa": 2.1, "kinetic_energy_and_motion": "Fe 59%, O 18%"}, {"frequency_cm-1": 184, "symmetry": "A2", "allowed_in": "Raman", "gruneisen_parameter": 0.11, "slope_cm-1_per_GPa": 0.1, "kinetic_energy_and_motion": "Mg 60%, O 33%"}, {"frequency_cm-1": 196, "symmetry": "B1", "allowed_in": "Raman and infrared", "gruneisen_parameter": 0.72, "slope_cm-1_per_GPa": 1.1, "kinetic_energy_and_motion": "Mg 63%, O 31%"}, {"frequency_cm-1": 200, "symmetry": "B2", "allowed_in": "Raman and infrared", "gruneisen_parameter": 2.05, "slope_cm-1_per_GPa": 3.1, "kinetic_energy_and_motion": "O 39%, Mg 24%, Si 20%; shifts SiO₄ groups"}, {"frequency_cm-1": 203, "symmetry": "A1", "allowed_in": "Raman and infrared", "gruneisen_parameter": 0.92, "slope_cm-1_per_GPa": 1.4, "kinetic_energy_and_motion": "Fe 41%, O 26%, Si 21%"}, {"frequency_cm-1": 204, "symmetry": "B2", "allowed_in": "Raman and infrared", "gruneisen_parameter": 1.3, "slope_cm-1_per_GPa": 2.0, "kinetic_energy_and_motion": "Fe 60%, O 21%"}, {"frequency_cm-1": 227, "symmetry": "A2", "allowed_in": "Raman", "gruneisen_parameter": 1.43, "slope_cm-1_per_GPa": 2.5, "kinetic_energy_and_motion": "O 58%, Mg 26%, Fe 15%; turns SiO₄ groups"}, {"frequency_cm-1": 229, "symmetry": "A1", "allowed_in": "Raman and infrared", "gruneisen_parameter": 1.67, "slope_cm-1_per_GPa": 2.9, "kinetic_energy_and_motion": "Mg 34%, O 30%, Fe 24%"}, {"frequency_cm-1": 231, "symmetry": "B1", "allowed_in": "Raman and infrared", "gruneisen_parameter": 1.54, "slope_cm-1_per_GPa": 2.7, "kinetic_energy_and_motion": "Fe 33%, Mg 32%, O 30%"}, {"frequency_cm-1": 240, "symmetry": "B2", "allowed_in": "Raman and infrared", "gruneisen_parameter": 1.62, "slope_cm-1_per_GPa": 2.9, "kinetic_energy_and_motion": "O 38%, Si 23%, Fe 21%; shifts SiO₄ groups"}, {"frequency_cm-1": 242, "symmetry": "A2", "allowed_in": "Raman", "gruneisen_parameter": 1.62, "slope_cm-1_per_GPa": 3.0, "kinetic_energy_and_motion": "O 57%, Mg 38%; stretches Mg–O"}, {"frequency_cm-1": 261, "symmetry": "B2", "allowed_in": "Raman and infrared", "gruneisen_parameter": 1.44, "slope_cm-1_per_GPa": 2.8, "kinetic_energy_and_motion": "Mg 64%, O 20%"}, {"frequency_cm-1": 264, "symmetry": "A1", "allowed_in": "Raman and infrared", "gruneisen_parameter": 1.93, "slope_cm-1_per_GPa": 3.8, "kinetic_energy_and_motion": "O 42%, Fe 33%, Si 22%; shifts SiO₄ groups"}, {"frequency_cm-1": 274, "symmetry": "B1", "allowed_in": "Raman and infrared", "gruneisen_parameter": 1.33, "slope_cm-1_per_GPa": 2.8, "kinetic_energy_and_motion": "Mg 73%, O 24%"}, {"frequency_cm-1": 279, "symmetry": "A2", "allowed_in": "Raman", "gruneisen_parameter": 1.87, "slope_cm-1_per_GPa": 3.9, "kinetic_energy_and_motion": "Mg 53%, O 42%; stretches Mg–O"}, {"frequency_cm-1": 283, "symmetry": "A1", "allowed_in": "Raman and infrared", "gruneisen_parameter": 1.56, "slope_cm-1_per_GPa": 3.3, "kinetic_energy_and_motion": "Mg 71%; stretches Mg–O"}, {"frequency_cm-1": 289, "symmetry": "B1", "allowed_in": "Raman and infrared", "gruneisen_parameter": 1.08, "slope_cm-1_per_GPa": 2.4, "kinetic_energy_and_motion": "O 54%, Mg 30%, Si 15%"}, {"frequency_cm-1": 294, "symmetry": "B1", "allowed_in": "Raman and infrared", "gruneisen_parameter": 2.49, "slope_cm-1_per_GPa": 5.5, "kinetic_energy_and_motion": "O 78%, Mg 20%; turns SiO₄ groups"}, {"frequency_cm-1": 299, "symmetry": "A1", "allowed_in": "Raman and infrared", "gruneisen_parameter": 2.04, "slope_cm-1_per_GPa": 4.6, "kinetic_energy_and_motion": "Mg 41%, O 41%, Si 15%; stretches Mg–O"}, {"frequency_cm-1": 299, "symmetry": "A2", "allowed_in": "Raman", "gruneisen_parameter": 1.54, "slope_cm-1_per_GPa": 3.5, "kinetic_energy_and_motion": "O 48%, Si 23%, Fe 17%"}, {"frequency_cm-1": 304, "symmetry": "B2", "allowed_in": "Raman and infrared", "gruneisen_parameter": 0.81, "slope_cm-1_per_GPa": 1.9, "kinetic_energy_and_motion": "Mg 35%, O 31%, Si 30%"}, {"frequency_cm-1": 306, "symmetry": "B1", "allowed_in": "Raman and infrared", "gruneisen_parameter": 1.33, "slope_cm-1_per_GPa": 3.1, "kinetic_energy_and_motion": "O 56%, Mg 24%, Si 16%"}, {"frequency_cm-1": 311, "symmetry": "B2", "allowed_in": "Raman and infrared", "gruneisen_parameter": 1.73, "slope_cm-1_per_GPa": 4.1, "kinetic_energy_and_motion": "Mg 42%, O 40%, Si 17%"}, {"frequency_cm-1": 326, "symmetry": "A1", "allowed_in": "Raman and infrared", "gruneisen_parameter": 1.4, "slope_cm-1_per_GPa": 3.4, "kinetic_energy_and_motion": "O 91%; turns SiO₄ groups"}, {"frequency_cm-1": 329, "symmetry": "A2", "allowed_in": "Raman", "gruneisen_parameter": 1.82, "slope_cm-1_per_GPa": 4.5, "kinetic_energy_and_motion": "Mg 56%, O 38%; stretches Mg–O"}, {"frequency_cm-1": 339, "symmetry": "A1", "allowed_in": "Raman and infrared", "gruneisen_parameter": 2.4, "slope_cm-1_per_GPa": 6.2, "kinetic_energy_and_motion": "Mg 65%, O 32%; stretches Mg–O"}, {"frequency_cm-1": 341, "symmetry": "B2", "allowed_in": "Raman and infrared", "gruneisen_parameter": 1.67, "slope_cm-1_per_GPa": 4.3, "kinetic_energy_and_motion": "O 83%; turns SiO₄ groups"}, {"frequency_cm-1": 346, "symmetry": "B1", "allowed_in": "Raman and infrared", "gruneisen_parameter": 1.88, "slope_cm-1_per_GPa": 4.9, "kinetic_energy_and_motion": "O 70%, Mg 26%; turns SiO₄ groups"}, {"frequency_cm-1": 348, "symmetry": "B2", "allowed_in": "Raman and infrared", "gruneisen_parameter": 0.93, "slope_cm-1_per_GPa": 2.4, "kinetic_energy_and_motion": "Mg 41%, O 41%"}, {"frequency_cm-1": 352, "symmetry": "A2", "allowed_in": "Raman", "gruneisen_parameter": 1.99, "slope_cm-1_per_GPa": 5.3, "kinetic_energy_and_motion": "O 79%, Mg 19%; turns SiO₄ groups"}, {"frequency_cm-1": 362, "symmetry": "A2", "allowed_in": "Raman", "gruneisen_parameter": 1.25, "slope_cm-1_per_GPa": 3.4, "kinetic_energy_and_motion": "O 95%; turns SiO₄ groups"}, {"frequency_cm-1": 368, "symmetry": "B2", "allowed_in": "Raman and infrared", "gruneisen_parameter": 2.1, "slope_cm-1_per_GPa": 5.8, "kinetic_energy_and_motion": "O 66%, Mg 33%; stretches Mg–O"}, {"frequency_cm-1": 386, "symmetry": "A1", "allowed_in": "Raman and infrared", "gruneisen_parameter": 1.01, "slope_cm-1_per_GPa": 3.0, "kinetic_energy_and_motion": "O 59%, Mg 40%"}, {"frequency_cm-1": 395, "symmetry": "B2", "allowed_in": "Raman and infrared", "gruneisen_parameter": 1.26, "slope_cm-1_per_GPa": 3.8, "kinetic_energy_and_motion": "Mg 50%, O 47%"}, {"frequency_cm-1": 399, "symmetry": "A1", "allowed_in": "Raman and infrared", "gruneisen_parameter": 1.64, "slope_cm-1_per_GPa": 4.9, "kinetic_energy_and_motion": "O 58%, Mg 38%; stretches Mg–O"}, {"frequency_cm-1": 400, "symmetry": "B1", "allowed_in": "Raman and infrared", "gruneisen_parameter": 1.94, "slope_cm-1_per_GPa": 5.9, "kinetic_energy_and_motion": "O 94%; turns SiO₄ groups"}, {"frequency_cm-1": 404, "symmetry": "B1", "allowed_in": "Raman and infrared", "gruneisen_parameter": 1.04, "slope_cm-1_per_GPa": 3.2, "kinetic_energy_and_motion": "O 99%; bends SiO₄ groups"}, {"frequency_cm-1": 413, "symmetry": "A1", "allowed_in": "Raman and infrared", "gruneisen_parameter": 1.58, "slope_cm-1_per_GPa": 4.9, "kinetic_energy_and_motion": "O 80%, Mg 16%; bends SiO₄ groups"}, {"frequency_cm-1": 418, "symmetry": "B1", "allowed_in": "Raman and infrared", "gruneisen_parameter": 1.47, "slope_cm-1_per_GPa": 4.7, "kinetic_energy_and_motion": "Mg 71%, O 24%; stretches Mg–O"}, {"frequency_cm-1": 422, "symmetry": "A2", "allowed_in": "Raman", "gruneisen_parameter": 1.53, "slope_cm-1_per_GPa": 4.9, "kinetic_energy_and_motion": "Mg 66%, O 30%; stretches Mg–O"}, {"frequency_cm-1": 422, "symmetry": "B2", "allowed_in": "Raman and infrared", "gruneisen_parameter": 1.35, "slope_cm-1_per_GPa": 4.3, "kinetic_energy_and_motion": "O 87%; bends SiO₄ groups"}, {"frequency_cm-1": 434, "symmetry": "A2", "allowed_in": "Raman", "gruneisen_parameter": 1.47, "slope_cm-1_per_GPa": 4.8, "kinetic_energy_and_motion": "O 97%; bends SiO₄ groups"}, {"frequency_cm-1": 449, "symmetry": "A1", "allowed_in": "Raman and infrared", "gruneisen_parameter": 1.28, "slope_cm-1_per_GPa": 4.3, "kinetic_energy_and_motion": "Mg 51%, O 48%; stretches Mg–O"}, {"frequency_cm-1": 463, "symmetry": "B2", "allowed_in": "Raman and infrared", "gruneisen_parameter": 1.34, "slope_cm-1_per_GPa": 4.7, "kinetic_energy_and_motion": "O 61%, Mg 28%; bends SiO₄ groups"}, {"frequency_cm-1": 469, "symmetry": "A2", "allowed_in": "Raman", "gruneisen_parameter": 0.93, "slope_cm-1_per_GPa": 3.3, "kinetic_energy_and_motion": "O 77%, Mg 17%; bends SiO₄ groups"}, {"frequency_cm-1": 470, "symmetry": "B1", "allowed_in": "Raman and infrared", "gruneisen_parameter": 0.84, "slope_cm-1_per_GPa": 3.0, "kinetic_energy_and_motion": "O 80%; bends SiO₄ groups"}, {"frequency_cm-1": 498, "symmetry": "A1", "allowed_in": "Raman and infrared", "gruneisen_parameter": 0.54, "slope_cm-1_per_GPa": 2.0, "kinetic_energy_and_motion": "O 59%, Mg 26%, Si 15%; bends SiO₄ groups"}, {"frequency_cm-1": 501, "symmetry": "B2", "allowed_in": "Raman and infrared", "gruneisen_parameter": 1.27, "slope_cm-1_per_GPa": 4.8, "kinetic_energy_and_motion": "Mg 61%, O 38%; stretches Mg–O"}, {"frequency_cm-1": 507, "symmetry": "B1", "allowed_in": "Raman and infrared", "gruneisen_parameter": 0.7, "slope_cm-1_per_GPa": 2.7, "kinetic_energy_and_motion": "O 80%; bends SiO₄ groups"}, {"frequency_cm-1": 512, "symmetry": "A2", "allowed_in": "Raman", "gruneisen_parameter": 0.69, "slope_cm-1_per_GPa": 2.6, "kinetic_energy_and_motion": "O 77%, Si 16%; bends SiO₄ groups"}, {"frequency_cm-1": 515, "symmetry": "A1", "allowed_in": "Raman and infrared", "gruneisen_parameter": 1.17, "slope_cm-1_per_GPa": 4.6, "kinetic_energy_and_motion": "O 73%, Mg 19%; bends SiO₄ groups"}, {"frequency_cm-1": 521, "symmetry": "B2", "allowed_in": "Raman and infrared", "gruneisen_parameter": 0.71, "slope_cm-1_per_GPa": 2.8, "kinetic_energy_and_motion": "O 83%; bends SiO₄ groups"}, {"frequency_cm-1": 534, "symmetry": "A1", "allowed_in": "Raman and infrared", "gruneisen_parameter": 0.55, "slope_cm-1_per_GPa": 2.2, "kinetic_energy_and_motion": "O 78%, Si 19%; bends SiO₄ groups"}, {"frequency_cm-1": 566, "symmetry": "B2", "allowed_in": "Raman and infrared", "gruneisen_parameter": 0.71, "slope_cm-1_per_GPa": 3.0, "kinetic_energy_and_motion": "O 83%; bends SiO₄ groups"}, {"frequency_cm-1": 579, "symmetry": "A2", "allowed_in": "Raman", "gruneisen_parameter": 0.49, "slope_cm-1_per_GPa": 2.1, "kinetic_energy_and_motion": "O 87%; bends SiO₄ groups"}, {"frequency_cm-1": 585, "symmetry": "B1", "allowed_in": "Raman and infrared", "gruneisen_parameter": 0.55, "slope_cm-1_per_GPa": 2.4, "kinetic_energy_and_motion": "O 87%; bends SiO₄ groups"}, {"frequency_cm-1": 592, "symmetry": "B2", "allowed_in": "Raman and infrared", "gruneisen_parameter": 0.57, "slope_cm-1_per_GPa": 2.5, "kinetic_energy_and_motion": "O 67%, Si 27%; bends SiO₄ groups"}, {"frequency_cm-1": 597, "symmetry": "A1", "allowed_in": "Raman and infrared", "gruneisen_parameter": 0.68, "slope_cm-1_per_GPa": 3.1, "kinetic_energy_and_motion": "O 74%, Si 24%; bends SiO₄ groups"}, {"frequency_cm-1": 616, "symmetry": "A1", "allowed_in": "Raman and infrared", "gruneisen_parameter": 0.68, "slope_cm-1_per_GPa": 3.2, "kinetic_energy_and_motion": "O 67%, Si 24%; bends SiO₄ groups"}, {"frequency_cm-1": 618, "symmetry": "B2", "allowed_in": "Raman and infrared", "gruneisen_parameter": 0.73, "slope_cm-1_per_GPa": 3.4, "kinetic_energy_and_motion": "O 73%, Si 23%; bends SiO₄ groups"}, {"frequency_cm-1": 822, "symmetry": "A1", "allowed_in": "Raman and infrared", "gruneisen_parameter": 0.54, "slope_cm-1_per_GPa": 3.3, "kinetic_energy_and_motion": "O 79%, Si 21%; stretches Si–O"}, {"frequency_cm-1": 831, "symmetry": "B2", "allowed_in": "Raman and infrared", "gruneisen_parameter": 0.53, "slope_cm-1_per_GPa": 3.3, "kinetic_energy_and_motion": "O 94%; stretches Si–O"}, {"frequency_cm-1": 832, "symmetry": "A1", "allowed_in": "Raman and infrared", "gruneisen_parameter": 0.55, "slope_cm-1_per_GPa": 3.5, "kinetic_energy_and_motion": "O 92%; stretches Si–O"}, {"frequency_cm-1": 836, "symmetry": "B2", "allowed_in": "Raman and infrared", "gruneisen_parameter": 0.56, "slope_cm-1_per_GPa": 3.5, "kinetic_energy_and_motion": "O 83%, Si 16%; stretches Si–O"}, {"frequency_cm-1": 848, "symmetry": "A1", "allowed_in": "Raman and infrared", "gruneisen_parameter": 0.5, "slope_cm-1_per_GPa": 3.2, "kinetic_energy_and_motion": "O 78%, Si 21%; stretches Si–O"}, {"frequency_cm-1": 859, "symmetry": "B2", "allowed_in": "Raman and infrared", "gruneisen_parameter": 0.54, "slope_cm-1_per_GPa": 3.5, "kinetic_energy_and_motion": "O 77%, Si 22%; stretches Si–O"}, {"frequency_cm-1": 860, "symmetry": "B1", "allowed_in": "Raman and infrared", "gruneisen_parameter": 0.53, "slope_cm-1_per_GPa": 3.4, "kinetic_energy_and_motion": "O 58%, Si 42%; stretches Si–O antisymmetrically"}, {"frequency_cm-1": 865, "symmetry": "A2", "allowed_in": "Raman", "gruneisen_parameter": 0.52, "slope_cm-1_per_GPa": 3.4, "kinetic_energy_and_motion": "O 56%, Si 44%; stretches Si–O antisymmetrically"}, {"frequency_cm-1": 873, "symmetry": "A1", "allowed_in": "Raman and infrared", "gruneisen_parameter": 0.53, "slope_cm-1_per_GPa": 3.5, "kinetic_energy_and_motion": "O 67%, Si 31%; stretches Si–O antisymmetrically"}, {"frequency_cm-1": 901, "symmetry": "A2", "allowed_in": "Raman", "gruneisen_parameter": 0.48, "slope_cm-1_per_GPa": 3.3, "kinetic_energy_and_motion": "O 56%, Si 43%; stretches Si–O antisymmetrically"}, {"frequency_cm-1": 910, "symmetry": "B1", "allowed_in": "Raman and infrared", "gruneisen_parameter": 0.48, "slope_cm-1_per_GPa": 3.3, "kinetic_energy_and_motion": "O 54%, Si 46%; stretches Si–O antisymmetrically"}, {"frequency_cm-1": 956, "symmetry": "B2", "allowed_in": "Raman and infrared", "gruneisen_parameter": 0.53, "slope_cm-1_per_GPa": 3.8, "kinetic_energy_and_motion": "O 56%, Si 41%; stretches Si–O antisymmetrically"}, {"frequency_cm-1": 965, "symmetry": "A1", "allowed_in": "Raman and infrared", "gruneisen_parameter": 0.72, "slope_cm-1_per_GPa": 5.3, "kinetic_energy_and_motion": "O 57%, Si 43%; stretches Si–O antisymmetrically"}, {"frequency_cm-1": 972, "symmetry": "B2", "allowed_in": "Raman and infrared", "gruneisen_parameter": 0.69, "slope_cm-1_per_GPa": 5.0, "kinetic_energy_and_motion": "O 56%, Si 43%; stretches Si–O antisymmetrically"}, {"frequency_cm-1": 980, "symmetry": "B2", "allowed_in": "Raman and infrared", "gruneisen_parameter": 0.69, "slope_cm-1_per_GPa": 5.1, "kinetic_energy_and_motion": "O 56%, Si 43%; stretches Si–O antisymmetrically"}, {"frequency_cm-1": 985, "symmetry": "A1", "allowed_in": "Raman and infrared", "gruneisen_parameter": 0.7, "slope_cm-1_per_GPa": 5.2, "kinetic_energy_and_motion": "O 54%, Si 46%; stretches Si–O antisymmetrically"}], "bulk_modulus_GPa": 133, "percent_change_of_axes_for_1_percent_of_volume": {"a": 0.31, "b": 0.23, "c": 0.47}}, "measured": ["Measured on Mg1.5Fe0.5SiO4 (alloy, wadsleyite, Imma): bulk modulus 173 GPa (298 K, isothermal).", "Measured on Mg1.50Fe0.50SiO4 (alloy, wadsleyite, Imma): bulk modulus 173 GPa (298 K)."], "structure": {"cell": {"a": 6.029, "b": 4.757, "c": 10.269}, "sites": [["Mg", "2a", 0, 0.2418, 0], ["Mg", "4c", 0.2502, 0.2518, 0.2773], ["Fe", "2b", 0.5, 0.2691, 0.5557], ["Si", "2a", 0, 0.3212, 0.6846], ["Si", "2b", 0.5, 0.1717, 0.8714], ["O", "2a", 0, 0.018, 0.1858], ["O", "2a", 0, 0.4712, 0.8301], ["O", "2b", 0.5, 0.0195, 0.7263], ["O", "2b", 0.5, 0.4892, 0.3633], ["O", "4c", 0.2129, 0.4726, 0.6142], ["O", "4c", 0.2803, 0.0289, 0.9387]], "relaxed_in": "r²SCAN+U (U = 2.5 eV on Fe)", "starting_structure": "a calculated one from the Materials Project"}, "ground_state": {"method": "r²SCAN+U", "program": "dft", "energy_above_hull_meV_per_atom": 1, "magnetic_order": "antiferromagnetic"}, "notes_on_the_results": {"notes": ["A separate calculation of its harmonic spectrum, by frozen waves, found no imaginary mode at its own wavevectors."]}, "run_times": {"this_property": ["r²SCAN+U relaxation in a fixed cell, 6 runs (56 atoms, 60 k-points, spin-polarised): from 59 s (2 steps) to 2.5 min (5 steps) on 16 vCPUs (AMD EPYC), summing to 11 min.", "r²SCAN+U finite-difference Γ-point phonons with their ground state, 3 runs (56 atoms, 16 k-points, spin-polarised): 39 to 41 min each on 16 vCPUs (Intel Xeon), summing to 2.0 h.", "Together these used 35 vCPU-hours."]}}